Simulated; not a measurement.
{"formula": "AgNi2Te3", "space_group": "P-3m1", "property": "plasma frequency and Fermi velocity", "method": {"name": "r²SCAN", "program": "The DFT code and BoltzTraP2 26.3.1", "known_error": "In our tests on 28 metals, its plasma frequencies missed the measured ones by 13% in the median and were mostly too high, most of all in the magnets Fe and FeSn, at 1.7 and 2.6 times the measured."}, "notes": ["BoltzTraP2 interpolated the bands from 619 irreducible k-points. The sums over the Fermi surface are at 300 K, without spin–orbit coupling. The plasma frequency is Drude's, unscreened. All electrons are taken to have one mean free path λ, which isn't calculated. Correlations that make electrons heavier are left out.", "The remaining notes are on the crystal's structure and ground state.", "r²SCAN puts Cu's and Ag's filled d levels too high, so such a compound's gap is typically 0.6 to 1.1 eV too narrow, and can close."], "structure": {"cell": {"a": 7.632, "c": 5.266}, "sites": [["Ag", "2d", "1/3", "2/3", 0.3107], ["Ni", "1a", 0, 0, 0], ["Ni", "3e", 0.5, 0, 0], ["Te", "6i", 0.1748, 0.8252, 0.7674]], "relaxed_in": "r²SCAN", "starting_structure": "a calculated one from the Alexandria database"}, "values": {"plasma_frequency_eV": 1.96, "rms_fermi_velocity_1e5_m_per_s": 3.77, "resistivity_times_mean_free_path_1e-16_ohm_m2": 54.1, "lowest_plasma_frequency_eV": 1.46, "highest_plasma_frequency_eV": 2.17, "resistivity_times_mean_free_path_along_best_axis_1e-16_ohm_m2": 45.5, "resistivity_times_mean_free_path_along_worst_axis_1e-16_ohm_m2": 87.0}, "ground_state": {"method": "r²SCAN", "program": "dft", "energy_above_hull_meV_per_atom": 71, "magnetic_order": "none"}, "notes_on_the_results": {"notes": ["The plasma frequency is 2.17 eV in the ab plane and 1.46 along c, with a root mean square of 1.96. On their own k-mesh, these sums have 0.23 states per eV and atom at the Fermi level.", "The resistivity times λ is 45.5 × 10⁻¹⁶ Ω m² in the ab plane and 87.0 along c, with a harmonic mean of 54.1."]}, "run_times": {"this_property": ["r²SCAN single point with band energies (12 atoms, 200 k-points, bands at 37 k-points): 22 s on 4 vCPUs (Intel Xeon).", "r²SCAN single point with band energies, 6 runs (12 atoms, 200 k-points): from 13 s (bands at 108 k-points) to 46 s (bands at 320 k-points) on 16 vCPUs (Intel Xeon), summing to 2.7 min.", "BoltzTraP2, band interpolation and Boltzmann transport, 4 runs (12 atoms, 4 bands): from 2 s (108 irreducible k-points) to 4 s (619 irreducible k-points) on 4 vCPUs (AMD EPYC), summing to 13 s.", "Together these used 46 vCPU-minutes."]}}